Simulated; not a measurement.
{"property": "hyperfine couplings of a paramagnetic defect, as ESR and ENDOR would see them", "host": "zinc-blende GaAs", "formula": "GaAs", "defect": "Si on a site of As next to Zn on a site of Ga", "symbol": "Si_As–Zn_Ga", "charge": -1, "spin_S": "1/2", "method": "Every coupling is calculated by DFT, and not measured, in the plane-wave PAW program VASP 6.6.1 (a patched build), with the tensors as in Szász, Hornos, Marsman and Gali (Phys. Rev. B 88, 075202). Each is under its method's name: the screened hybrid HSE06; DD-PBE0, an unscreened hybrid with a share of 1/ε∞ = 0.086 of exact exchange (with ε∞ from r²SCAN in our DFT code); the meta-GGA r²SCAN; or the GGA PBEsol. With less exact exchange a trapped carrier tends to spread further. The cell has 216 sites, on r²SCAN's lattice from our DFT code, with one mean-value k-point, a cutoff of 400 eV and the PAW files As_GW, Ga_GW, Si_GW and Zn_GW. The starting structure and the spin came from an earlier search over sites, shapes and spins, in r²SCAN and HSE06 in our DFT code. HSE06 relaxed it at that spin, aiming at forces under 0.05 eV/Å. Each method was then made self-consistent at that one structure and spin, from HSE06's orbitals. To show the one k-point's error, which is probably smaller in the hybrids, PBEsol was also run on a 2×2×2 Monkhorst–Pack mesh. It leaves out the frozen core's polarisation at As, Ga, Si and Zn. No quadrupole coupling is given for Ga, as the field gradient there depends too much on the PAW file or on spin–orbit coupling. The calculation is scalar-relativistic, with no spin–orbit coupling, and so has no g shift and no orbital term. It has no vibrations either. Nuclear spins, moments and abundances are from EasySpin's table, after Stone (IAEA INDC(NDS)-0658 and 0650). For Zn the quadrupole moment is from Stone's later table (INDC(NDS)-0833).", "lab_check": "For nuclei other than transition-metal guests' own, the method passed its check against 73 measured couplings of 45 centres: HSE06's median error in a coupling's size was 7%, with 65 within 30%. DD-PBE0's was 7%, r²SCAN's 10% and PBEsol's 19%. HSE06's median error in 16 measured quadrupole couplings' sizes was 8%, and 58 of 71 centres had the point group of their source's model. Signs weren't checked, and many of the measured values were read from abstracts or from others' tables. Another 8 measured centres have no finished calculation.", "known_error": "In tests in HSE06 on a few centres, the largest coupling of the atom with the most spin changed by up to 7% in a cell twice as large (5 centres, in SiC, AlN, Si₃N₄ and HfO₂), by up to 3% with a higher cutoff and finer grids (9 centres), and by under 1% when relaxed further (10). In the first two of those tests, weaker couplings changed by up to 11% and 6%. All of those were at the Γ point. For five more centres in smaller cells of InGaZnO₄, In₂O₃ and ZnO, three of them at a mean-value point, the higher cutoff and finer grids changed none by over 4%. In narrower gaps the spin reaches further, and the errors are larger: for Se⁺ in Si, in PBEsol, 512 sites on a mesh changed the nearest Si's coupling by about 20%, and a weaker one by over a factor of two. Each PAW file was tested on a few small radicals or free ions, against all-electron X2C in PySCF in the same functional, with the coupling's operator by our own code. Each isotope below has VASP's error in a for the worst test with s-like spin, and for the worst with pure p or d spin, whose a comes from polarisation alone, where there was such a test. Those errors are percentages of the all-electron HSE06 value, and a positive one lies on the side away from zero. With p or d spin, much of r²SCAN's and PBEsol's difference from HSE06 in a is this error in the core's treatment, so b and the atoms' spins compare the functionals more fairly. The field gradients weren't tested in that way. Quadrupole couplings of B, Zn, Ga, Ge and In may be somewhat off. Searching 61 defects again, with three times the random moves, found a lower state at 7 of their 183 stable charges (4%).", "definitions": "Couplings are for H = S·A·I, with the state's whole spin S, and include the sign of the isotope's magnetic moment. The isotropic part a is the contact term. The axial part b is half of the dipolar principal value of largest size, so an axial tensor has a + 2b along its axis and a − b across it. At g = 2, 28.0 MHz splits a line by 1 mT. Vzz is the electric field gradient's principal value of largest size, and η is |Vxx − Vyy|/|Vzz|. In the methods other than HSE06, b and Vzz are from the principal values whose axes lie nearest to HSE06's. An atom's spin is the net spin, in electrons, of all the space that is nearer to it than to any other atom, so a vacancy's is shared among its neighbours. The parts by angular momentum are those within its PAW sphere, which misses much of a diffuse orbital and can take in some of a neighbour's. Places are in Å from the defect's middle. They and the axes are in the Cartesian frame of the primitive cell below. A small v is a vacancy.", "notes": ["In PBEsol on the mesh a level is partly filled, or a filled one lies above an empty one, so there the state isn't a gapped ground state at this spin."], "structure_in_HSE06": {"in_words": "One Zn lies on a 4-fold site of Ga, with 3 As at 2.43 Å and 1 Si at 2.55 Å. One Si lies on a 4-fold site of As, with 3 Ga at 2.38 Å and 1 Zn at 2.55 Å. Those two atoms are 2.55 Å apart.", "atoms_as_element_x_y_z_spin": ["Zn -0.74 -0.73 -0.74 0.14", "Si 0.74 0.73 0.74 0.38", "Ga 2.08 -0.70 2.08 0.01", "Ga -0.71 2.07 2.07 0.01", "Ga 2.08 2.07 -0.72 0.01", "As -2.11 0.73 -2.11 0.03", "As -2.10 -2.10 0.74 0.03", "As 0.74 -2.10 -2.10 0.03"]}, "spin_on_all_atoms_by_element": {"HSE06": {"As": 0.36, "Ga": 0.12, "Si": 0.38, "Zn": 0.14}, "DD-PBE0": {"As": 0.42, "Ga": 0.14, "Si": 0.32, "Zn": 0.12}, "r²SCAN": {"As": 0.4, "Ga": 0.12, "Si": 0.34, "Zn": 0.13}, "PBEsol": {"As": 0.47, "Ga": 0.16, "Si": 0.27, "Zn": 0.1}, "PBEsol on the mesh": {"As": 0.44, "Ga": 0.17, "Si": 0.28, "Zn": 0.11}}, "isotopes": {"²⁹Si": {"I": "1/2", "γ/2π_MHz/T": -8.465, "natural_abundance_percent": 4.6832, "tests_on_radicals": {"with s-like spin": {"all_electron_a_in_HSE06_MHz": -416, "VASP's_error_percent": {"HSE06": 1, "r²SCAN": -5, "PBEsol": 2}}, "with pure p spin": {"all_electron_a_in_HSE06_MHz": -145, "VASP's_error_percent": {"HSE06": 3, "r²SCAN": -15, "PBEsol": 8}}, "VASP's_error_in_b_in_HSE06_percent": -1}}, "⁶⁷Zn": {"I": "5/2", "γ/2π_MHz/T": 2.669, "Q_barn": 0.122, "natural_abundance_percent": 4.1, "tests_on_radicals": {"with s-like spin": {"all_electron_a_in_HSE06_MHz": 577, "VASP's_error_percent": {"HSE06": -2, "r²SCAN": -1, "PBEsol": 0}}, "VASP's_error_in_b_in_HSE06_percent": 3}}, "⁷⁵As": {"I": "3/2", "γ/2π_MHz/T": 7.315, "Q_barn": 0.314, "natural_abundance_percent": 100.0, "tests_on_radicals": {"with s-like spin": {"all_electron_a_in_HSE06_MHz": 1127, "VASP's_error_percent": {"HSE06": 2, "r²SCAN": -3, "PBEsol": 3}}, "with pure p spin": {"all_electron_a_in_HSE06_MHz": -25.0, "VASP's_error_percent": {"HSE06": 43, "r²SCAN": 218, "PBEsol": -30}}, "VASP's_error_in_b_in_HSE06_percent": 1}}, "⁶⁹Ga": {"I": "3/2", "γ/2π_MHz/T": 10.248, "Q_barn": 0.171, "natural_abundance_percent": 60.108, "tests_on_radicals": {"with s-like spin": {"all_electron_a_in_HSE06_MHz": 1783, "VASP's_error_percent": {"HSE06": 1, "r²SCAN": -4, "PBEsol": 1}}, "with pure p spin": {"all_electron_a_in_HSE06_MHz": -310, "VASP's_error_percent": {"HSE06": 6, "r²SCAN": 39, "PBEsol": 2}}, "VASP's_error_in_b_in_HSE06_percent": 3}}}, "about_the_shells": "No symmetry was imposed on the runs. The approximate point group has those of the crystal's operations that keep the nearby atoms within 0.07 Å (0.2 Å in a flexible network, if its bonds match), and the main spins and their couplings within 15%, in HSE06 or on a mesh if one was run. Spins and tensors are averaged over it, since the supercell and its k-point often have less symmetry than the defect. Where they split like nuclei by more than that, the group found is too low. A shell is the nuclei of one element that lie about as far from the defect's middle and whose principal values match within about 5% of the largest, by symmetry or by chance. Its values are their mean, and its place, neighbours and axis are those of one of them. Only the defect's own atoms, those with the most spin and the most strongly coupled are given, and none that lies nearly as close to the defect's image in the next cell. The values are for one frozen structure, whose spin can be gathered on fewer atoms than ESR finds. A real centre that hops or tunnels between like distortions shows their average, and one on another of the host's sites may differ.", "approximate_point_group": "C3v", "shells": [{"nucleus": "²⁹Si", "count": 1, "role": "the defect's own and the one with the most spin in HSE06", "place_Å": "0.74 0.73 0.74", "neighbours": "3 Ga at 2.38 Å and 1 Zn at 2.55 Å", "spin_on_each_atom": {"HSE06": 0.38, "DD-PBE0": 0.323, "r²SCAN": 0.343, "PBEsol": 0.265, "PBEsol on the mesh": 0.279}, "spin_in_its_sphere_in_HSE06": {"s": 0.008, "p": 0.149, "d": 0.002}, "isotropic_a_MHz": {"HSE06": -40.6, "DD-PBE0": -33.0, "r²SCAN": -58.5}, "axial_b_MHz": {"HSE06": -47.9, "DD-PBE0": -40.7, "r²SCAN": -43.6, "PBEsol": -33.0, "PBEsol on the mesh": -34.6}, "principal_values_in_HSE06_MHz": [-136, 7.23, 7.23], "axis_of_b_in_HSE06": "0.58 0.58 0.58"}, {"nucleus": "⁶⁷Zn", "count": 1, "role": "the defect's own", "place_Å": "-0.74 -0.73 -0.74", "from_the_nearest_atom_with_the_most_spin_Å": 2.55, "neighbours": "3 As at 2.43 Å and 1 Si at 2.55 Å", "spin_on_each_atom": {"HSE06": 0.141, "DD-PBE0": 0.122, "r²SCAN": 0.128, "PBEsol": 0.105, "PBEsol on the mesh": 0.112}, "spin_in_its_sphere_in_HSE06": {"s": 0.002, "p": 0.056, "d": 0.009}, "isotropic_a_MHz": {"HSE06": 2.45, "DD-PBE0": 1.65, "r²SCAN": -0.24, "PBEsol": 7.8, "PBEsol on the mesh": 8.94}, "axial_b_MHz": {"HSE06": 10.6, "DD-PBE0": 9.47, "r²SCAN": 10.2, "PBEsol": 8.07, "PBEsol on the mesh": 8.5}, "principal_values_in_HSE06_MHz": [23.7, -8.2, -8.2], "axis_of_b_in_HSE06": "0.58 0.58 0.58", "quadrupole_coupling_eQVzz/h_MHz": {"HSE06": 14.7, "DD-PBE0": 12.5, "r²SCAN": 13.1, "PBEsol": 9.92, "PBEsol on the mesh": 11.3}, "η_in_HSE06": 0.0}, {"nucleus": "⁷⁵As", "count": 3, "caution": "Some of these results are doubtful; see the notes after them.", "place_Å": "3.53 0.69 3.53", "from_the_nearest_atom_with_the_most_spin_Å": 3.95, "neighbours": "4 Ga at 2.45 to 2.48 Å", "spin_on_each_atom": {"HSE06": 0.041, "DD-PBE0": 0.041, "r²SCAN": 0.042, "PBEsol": 0.04, "PBEsol on the mesh": 0.039}, "spin_in_its_sphere_in_HSE06": {"s": 0.002, "p": 0.023}, "isotropic_a_MHz": {"HSE06": 36.8, "DD-PBE0": 29.4, "r²SCAN": 39.3, "PBEsol": 28.4, "PBEsol on the mesh": 33.1}, "axial_b_MHz": {"HSE06": 15.8, "DD-PBE0": 15.8, "r²SCAN": 16.3, "PBEsol": 15.1, "PBEsol on the mesh": 14.7}, "principal_values_in_HSE06_MHz": [68.4, 21.5, 20.6], "axis_of_b_in_HSE06": "0.64 0.42 0.64", "quadrupole_coupling_eQVzz/h_MHz": {"HSE06": -6.87, "DD-PBE0": -6.81, "r²SCAN": -6.93, "PBEsol": -6.95, "PBEsol on the mesh": -4.24}, "η_in_HSE06": 0.88, "notes_on_the_results": {"caution": ["Between the one k-point and the mesh, PBEsol differs by over a third in this shell's quadrupole coupling, so every method is rough there."]}}, {"nucleus": "⁷⁵As", "count": 3, "place_Å": "-2.11 0.73 -2.11", "from_the_nearest_atom_with_the_most_spin_Å": 4.02, "neighbours": "1 Zn at 2.43 Å and 3 Ga at 2.43 to 2.44 Å", "spin_on_each_atom": {"HSE06": 0.035, "DD-PBE0": 0.035, "r²SCAN": 0.035, "PBEsol": 0.034, "PBEsol on the mesh": 0.034}, "spin_in_its_sphere_in_HSE06": {"s": 0.002, "p": 0.018, "d": 0.001}, "isotropic_a_MHz": {"HSE06": 25.3, "DD-PBE0": 19.1, "r²SCAN": 29.4, "PBEsol": 18.2, "PBEsol on the mesh": 20.2}, "axial_b_MHz": {"HSE06": 13.2, "DD-PBE0": 13.2, "r²SCAN": 13.3, "PBEsol": 12.5, "PBEsol on the mesh": 12.3}, "principal_values_in_HSE06_MHz": [51.8, 13.0, 11.2], "axis_of_b_in_HSE06": "0.70 -0.09 0.70", "quadrupole_coupling_eQVzz/h_MHz": {"HSE06": -54.3, "DD-PBE0": -51.9, "r²SCAN": -52.2, "PBEsol": -50.0, "PBEsol on the mesh": -50.4}, "η_in_HSE06": 0.26}, {"nucleus": "⁶⁹Ga", "count": 3, "place_Å": "-3.52 -3.52 -0.67", "from_the_nearest_atom_with_the_most_spin_Å": 6.18, "neighbours": "4 As at 2.45 to 2.46 Å", "spin_on_each_atom": {"HSE06": 0.015, "DD-PBE0": 0.015, "r²SCAN": 0.016, "PBEsol": 0.015, "PBEsol on the mesh": 0.016}, "spin_in_its_sphere_in_HSE06": {"s": 0.002, "p": 0.011, "d": 0.003}, "isotropic_a_MHz": {"HSE06": 27.9, "DD-PBE0": 25.8, "r²SCAN": 29.1, "PBEsol": 27.2, "PBEsol on the mesh": 36.2}, "axial_b_MHz": {"HSE06": 5.18, "DD-PBE0": 5.2, "r²SCAN": 5.49, "PBEsol": 4.91, "PBEsol on the mesh": 4.87}, "principal_values_in_HSE06_MHz": [38.2, 22.9, 22.5], "axis_of_b_in_HSE06": "0.55 0.55 0.62"}, {"nucleus": "⁶⁹Ga", "count": 3, "place_Å": "2.08 2.07 -0.72", "from_the_nearest_atom_with_the_most_spin_Å": 2.38, "neighbours": "1 Si at 2.38 Å and 3 As at 2.46 to 2.49 Å", "spin_on_each_atom": {"HSE06": 0.014, "DD-PBE0": 0.014, "r²SCAN": 0.012, "PBEsol": 0.014, "PBEsol on the mesh": 0.015}, "spin_in_its_sphere_in_HSE06": {"s": -0.001, "p": 0.003, "d": 0.008}, "isotropic_a_MHz": {"HSE06": -15.8, "DD-PBE0": -12.3, "r²SCAN": -6.65, "PBEsol": -6.97, "PBEsol on the mesh": -6.75}, "axial_b_MHz": {"HSE06": 4.07, "DD-PBE0": 3.31, "r²SCAN": 3.33, "PBEsol": 2.77, "PBEsol on the mesh": 2.85}, "principal_values_in_HSE06_MHz": [-21.6, -18.1, -7.62], "axis_of_b_in_HSE06": "-0.50 -0.50 0.71"}, {"nucleus": "⁷⁵As", "count": 3, "place_Å": "-4.96 0.71 -4.96", "from_the_nearest_atom_with_the_most_spin_Å": 8.05, "neighbours": "4 Ga at 2.45 to 2.46 Å", "spin_on_each_atom": {"HSE06": 0.012, "DD-PBE0": 0.013, "r²SCAN": 0.013, "PBEsol": 0.013, "PBEsol on the mesh": 0.013}, "spin_in_its_sphere_in_HSE06": {"p": 0.007}, "isotropic_a_MHz": {"HSE06": 9.02, "DD-PBE0": 7.44, "r²SCAN": 11.2, "PBEsol": 7.97, "PBEsol on the mesh": 11.3}, "axial_b_MHz": {"HSE06": 4.75, "DD-PBE0": 5.17, "r²SCAN": 5.26, "PBEsol": 5.31, "PBEsol on the mesh": 4.82}, "principal_values_in_HSE06_MHz": [18.5, 4.49, 4.06], "axis_of_b_in_HSE06": "0.67 -0.30 0.67", "quadrupole_coupling_eQVzz/h_MHz": {"HSE06": -3.05, "DD-PBE0": -3.36, "r²SCAN": -3.38, "PBEsol": -3.8, "PBEsol on the mesh": -4.53}, "η_in_HSE06": 0.25}, {"nucleus": "⁶⁹Ga", "count": 3, "place_Å": "4.95 4.95 -0.71", "from_the_nearest_atom_with_the_most_spin_Å": 6.14, "neighbours": "4 As at 2.45 to 2.46 Å", "spin_on_each_atom": {"HSE06": 0.008, "DD-PBE0": 0.007, "r²SCAN": 0.008, "PBEsol": 0.007, "PBEsol on the mesh": 0.008}, "spin_in_its_sphere_in_HSE06": {"s": 0.001, "p": 0.005, "d": 0.001}, "isotropic_a_MHz": {"HSE06": 8.64, "DD-PBE0": 7.71, "r²SCAN": 9.21, "PBEsol": 8.68, "PBEsol on the mesh": 13.0}, "axial_b_MHz": {"HSE06": 2.53, "DD-PBE0": 2.4, "r²SCAN": 2.54, "PBEsol": 2.18, "PBEsol on the mesh": 2.24}, "principal_values_in_HSE06_MHz": [13.7, 6.32, 5.9], "axis_of_b_in_HSE06": "-0.57 -0.57 0.59"}], "agreement_between_methods": {"about": "Each is against HSE06. The overlap is 1 − Σ|s − s′|/Σ(|s| + |s′|) over all atoms, and is 1 where their spins are the same. The counts and the mean are over the shells above that have a principal value of 5 MHz or more in HSE06, and the mean is of the changes' sizes, in the principal value whose axis lies nearest to that of HSE06's largest.", "DD-PBE0": {"overlap_of_the_atoms'_spins": 0.92, "shells_with_the_same_sign_of_a": "8 of 8", "same_strongest_shell": true, "mean_change_in_the_largest_principal_value_percent": 12}, "r²SCAN": {"overlap_of_the_atoms'_spins": 0.94, "shells_with_the_same_sign_of_a": "7 of 8", "same_strongest_shell": true, "mean_change_in_the_largest_principal_value_percent": 14}, "PBEsol": {"overlap_of_the_atoms'_spins": 0.84, "shells_with_the_same_sign_of_a": "8 of 8", "same_strongest_shell": true, "mean_change_in_the_largest_principal_value_percent": 15}}, "host_crystal": {"space_group": "F-43m", "primitive_cell_Å": ["2.8340 -2.8341 0.0000", "-2.8340 0.0000 -2.8340", "2.8340 2.8341 0.0000"], "supercell_matrix": [[3, 6, 3], [3, 0, 3], [3, 0, -3]], "nearest_image_Å": 17}, "run_times": ["a rough start in PBEsol or PBEsol+U, an HSE06 relaxation, and the couplings in HSE06 and then in the three other methods, and in PBEsol on a mesh, in VASP (216 atoms): 4,981 s on 32 vCPUs (Intel Xeon)."]}